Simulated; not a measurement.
{"formula": "AgGeSiP3", "space_group": "Cm", "property": "Seebeck coefficient against doping and temperature", "of": {"carriers": "holes"}, "method": {"name": "Boltzmann equation at a constant relaxation time, on HSE06's bands with spin–orbit coupling, as our own script fitted them to its levels and r²SCAN's", "program": "The DFT code and BoltzTraP2 26.3.1", "known_error": "In our tests on five undoped semimetals at 300 K, it had the wrong sign in two, and missed the measured coefficients by 8 to 79 μV/K, while it gave another, Fe₂VAl, a false gap of about 1 eV. In later tests with the DFT code on ScAs and WSi₂, whose bands overlap by over 1 eV, it had the right signs, and missed their small coefficients by up to 7 μV/K. In our tests on 16 doped crystals with gaps under 1 eV in r²SCAN, it missed 66 measured coefficients by 20 μV/K in the median, and nine in ten by under 70."}, "notes": ["BoltzTraP2 interpolated the bands from 511 k-points that symmetry leaves distinct, and misses further points near the edges by about 4 meV.", "The undoped values hang on the gap, and the coefficient above all on the assumption that electrons and holes have the same relaxation time. At 300 K they hold only for a perfect crystal, since a real one's defects can outnumber so few carriers.", "Each mass is that of one parabolic band with as many holes and the same conductivity or Seebeck coefficient. Those are of the holes alone, and count the undoped crystal's own among them.", "The values without an axis are for grains of all orientations side by side. In so low a symmetry the axes are the conductivity's principal ones, which are found anew at each doping and temperature.", "While one sign of carrier conducts, the coefficient depends on how the relaxation time changes with energy, and not on its length. The second set of values has scattering in proportion to the density of states, which in doped crystals missed measurements by more, nearly always falling short, and sometimes had the wrong sign.", "The highest power factor is sought among the dopings of 10¹⁷ to 10²¹ per cm³ that give the coefficient the carriers' own sign, and leave the Fermi level within 0.5 eV of the gap.", "Doping only moves the Fermi level in the static crystal's bands, which is crude at 10²¹ per cm³. Phonon drag and polarons are left out, and whether the crystal can be so doped or so heated isn't calculated."], "caution": "Some of these results are doubtful; see the notes after them.", "values": {"net_doping_per_cm3": [1e+18, 1e+19, 1e+20, 1e+21], "seebeck_coefficient_microvolt_per_K": {"300 K": [473, 281, 112, 23], "600 K": [-25, 294, 184, 47], "900 K": [-79, 24, 211, 69]}, "seebeck_coefficient_with_scattering_by_density_of_states_microvolt_per_K": {"300 K": [422, 235, 78, 9], "600 K": [-31, 242, 138, 20], "900 K": [-24, 51, 164, 35]}, "seebeck_coefficient_by_axis_microvolt_per_K": {"best conducting": {"300 K": [473, 281, 112, 25], "600 K": [-12, 299, 185, 51], "900 K": [-75, 30, 214, 75]}, "second": {"300 K": [480, 289, 121, 19], "600 K": [-178, 307, 194, 35], "900 K": [-160, -53, 220, 49]}, "third": {"300 K": [463, 274, 100, 8], "600 K": [118, 237, 158, 16], "900 K": [3, 74, 164, 24]}}, "conductivity_over_relaxation_time_1e18_per_ohm_m_s": {"300 K": [0.055, 0.55, 5.5, 48], "600 K": [0.33, 0.62, 5.5, 46], "900 K": [1.8, 1.8, 5.5, 44]}, "conductivity_over_relaxation_time_by_axis_1e18_per_ohm_m_s": {"best conducting": {"300 K": [0.13, 1.3, 13, 120], "600 K": [0.76, 1.5, 13, 120], "900 K": [4.2, 4.2, 13, 110]}, "second": {"300 K": [0.017, 0.17, 1.8, 18], "600 K": [0.14, 0.21, 1.9, 17], "900 K": [0.69, 0.64, 1.9, 16]}, "third": {"300 K": [0.017, 0.16, 1.5, 6.8], "600 K": [0.084, 0.18, 1.4, 6.5], "900 K": [0.44, 0.47, 1.2, 5.9]}}, "undoped_seebeck_coefficient_microvolt_per_K": {"300 K": -177, "600 K": -106, "900 K": -91}, "undoped_seebeck_coefficient_with_scattering_by_density_of_states_microvolt_per_K": {"300 K": -298, "600 K": -94, "900 K": -33}, "undoped_seebeck_coefficient_by_axis_microvolt_per_K": {"best conducting": {"300 K": -120, "600 K": -95, "900 K": -87}, "second": {"300 K": -432, "600 K": -237, "900 K": -170}, "third": {"300 K": -82, "600 K": 42, "900 K": -8}}, "undoped_conductivity_over_relaxation_time_1e18_per_ohm_m_s": {"300 K": 0.0053, "600 K": 0.34, "900 K": 1.8}, "undoped_conductivity_over_relaxation_time_by_axis_1e18_per_ohm_m_s": {"best conducting": {"300 K": 0.011, "600 K": 0.77, "900 K": 4.2}, "second": {"300 K": 0.0031, "600 K": 0.16, "900 K": 0.7}, "third": {"300 K": 0.0014, "600 K": 0.081, "900 K": 0.44}}, "undoped_carriers_of_each_sign_per_cm3": {"300 K": 3.5e+16, "600 K": 2.4e+18, "900 K": 1.4e+19}, "fermi_level_below_the_valence_band_top_eV": {"300 K": [-0.08, -0.01, 0.08, 0.38], "600 K": [-0.15, -0.09, 0.06, 0.37], "900 K": [-0.16, -0.13, 0.02, 0.36]}, "conductivity_mass_in_electron_masses": {"300 K": [0.51, 0.51, 0.51, 0.59], "600 K": [0.52, 0.52, 0.52, 0.61], "900 K": [0.53, 0.53, 0.53, 0.63]}, "seebeck_mass_in_electron_masses": {"300 K": [0.87, 0.88, 0.89, 0.77], "600 K": [0.9, 0.9, 0.9, 0.79], "900 K": [0.89, 0.89, 0.89, 0.8]}, "highest_power_factor_over_relaxation_time_1e10_W_per_m_K2_s": {"300 K": 7.0, "600 K": 20, "900 K": 32}, "doping_at_that_power_factor_per_cm3": {"300 K": 9e+19, "600 K": 2e+20, "900 K": 3e+20}, "seebeck_coefficient_at_that_power_factor_microvolt_per_K": {"300 K": 121, "600 K": 134, "900 K": 144}, "gap_of_these_bands_eV": 0.31}, "structure": {"cell": {"a": 12.743, "b": 3.753, "c": 5.608, "beta": 115.89}, "sites": [["Ag", "2a", 0, 0, 0], ["Ge", "2a", 0.3336, 0, 0.3368], ["Si", "2a", 0.6635, 0, 0.665], ["P", "2a", 0.1735, 0, 0.9139], ["P", "2a", 0.5033, 0, 0.2928], ["P", "2a", 0.8218, 0, 0.5803]], "relaxed_in": "r²SCAN", "starting_structure": "a calculated one from the Open Quantum Materials Database"}, "ground_state": {"method": "r²SCAN", "program": "dft", "energy_above_hull_meV_per_atom": 22, "magnetic_order": "none"}, "notes_on_the_results": {"notes": ["The bands are r²SCAN's, corrected by a fit to HSE06's own levels at 84 k-points. Near the edges the fit misses a point that is left out of it by about 6 meV, on average.", "The bands have a gap of 0.31 eV, against an overlap of 0.07 eV in r²SCAN with spin–orbit coupling.", "Within 0.3 eV of their top, the valence bands have maxima at the zone-boundary point k = (1, 0, 0) (one valley). Here k is in the reciprocal axes of the conventional cell. Valleys with a barrier of under 15 meV between them count as one.", "If the real crystal has a gap, even HSE06 may leave it too narrow or closed, since the structure was relaxed without one, which can move the bonds that set it.", "The undoped crystal's own electrons and holes change the coefficient by 10 μV/K or more up to 10¹⁹ per cm³ at 600 K and up to 10²⁰ at 900 K, and the second set's often at heavier doping and lower temperature too. Those values, of which some even have their sign reversed, hang on the gap, and on giving electrons and holes the same relaxation time.", "The remaining notes are on the crystal's structure and ground state.", "The ground state's bands, in r²SCAN, touch or overlap only slightly, and that functional can close a real gap."]}, "run_times": {"this_property": ["r²SCAN+SOC single point with band energies, 6 runs (6 atoms, 432 k-points): from 18 s (bands at 7 k-points) to 40 s (bands at 214 k-points) on 16 vCPUs (AMD EPYC), summing to 2.6 min.", "Gaussian-process model of a hybrid's correction to the bands, 4 runs: 2 s each on 4 vCPUs (AMD EPYC), summing to 8 s.", "HSE06+SOC single point with band energies, 3 runs (6 atoms, 72 k-points, light settings): from 90 s to 2.3 min (both of those: bands at 18 k-points) on 16 vCPUs (AMD EPYC), summing to 5.5 min.", "BoltzTraP2, band interpolation and Boltzmann transport (6 atoms, 8 bands, 511 irreducible k-points): 8 s on 4 vCPUs (AMD EPYC).", "BoltzTraP2, band interpolation and search for valleys (6 atoms, 8 bands, 511 irreducible k-points): 8 s on 4 vCPUs (AMD EPYC).", "Together these used 2.2 vCPU-hours."]}}